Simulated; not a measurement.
{"formula": "CaLa2O4", "space_group": "Pnma", "property": "surface energy and band edges", "of": {"face": "(1 0 0)", "termination": "half a plane of Ca, with O at 0.19 Å beneath it as cut"}, "method": {"name": "r²SCAN on a slab, with HSE06 for the band edges that are marked so", "program": "dft", "known_error": "In our tests on ten faces, ionisation energies were on average 0.4 eV off in HSE06 and 0.8 in r²SCAN, and up to 1.1 and 1.7 too low (MgO), and seven faces' affinities 0.3 and 0.4 eV off on average, and up to 0.9 and 1.2; the surface energy is untested."}, "notes": ["The band edges are the crystal's own, and leave out the face's states in the gap.", "The cut leaves half of one plane on each side, and a face that ends in a whole plane can have very different values.", "The slab is bare and stoichiometric. A learned potential (PET-OMat) chose its cut and starting positions, from which r²SCAN relaxed it, with its middle held. A reconstruction may have been missed.", "The remaining notes are on the crystal's structure and ground state.", "The gap in r²SCAN is typically 20 to 30% too narrow, by our tests."], "caution": "Some of these results are doubtful; see the notes after them.", "structure": {"cell": {"a": 10.267, "b": 3.614, "c": 11.965}, "sites": [["Ca", "4c", 0.2514, 0.25, 0.1394], ["La", "4c", 0.0643, 0.25, 0.8767], ["La", "4c", 0.1046, 0.25, 0.3914], ["O", "4c", 0.0587, 0.25, 0.5937], ["O", "4c", 0.2668, 0.25, 0.7946], ["O", "4c", 0.3358, 0.25, 0.504], ["O", "4c", 0.5389, 0.25, 0.302]], "relaxed_in": "r²SCAN", "starting_structure": "a guess, made by putting other elements into a known structure and scaling its cell", "slab": {"atoms": 56, "thickness_A": 20.5, "surface_cell": {"a": 3.61, "b": 11.96, "gamma": 90.0}}}, "values": {"surface_energy_J_per_m2": 0.92, "ionisation_energy_eV": 4.16, "electron_affinity_eV": 0.67, "ionisation_energy_hse06_eV": 4.79, "electron_affinity_hse06_eV": 0.27, "gap_at_face_eV": 2.97, "filled_surface_states_above_valence_top_eV": 0.12, "empty_surface_states_below_conduction_bottom_eV": 0.4, "tensile_surface_stress_averaged_over_directions_N_per_m": 0.4, "outer_atoms_move_out_from_slab_middle_A": {"Ca": -0.23}}, "ground_state": {"method": "r²SCAN", "program": "dft", "energy_above_hull_meV_per_atom": 131, "magnetic_order": "none"}, "notes_on_the_results": {"notes": ["The lowest of the face's empty states lies only 1.07 eV under the vacuum level, and so may reach well outside the face.", "The cut breaks 9.3 Ca–O (2.71 Å) and 9.3 La–O (2.30 to 2.73 Å) bonds per nm², for the two new faces together.", "The remaining notes are on the crystal's structure and ground state.", "The crystal's relaxation moved far from the starting structure."]}, "run_times": {"this_property": ["The learned potential PET-OMat, first guess at the structure, which DFT may not use (28 atoms): 10 s on 4 vCPUs (AMD EPYC).", "The learned potential PET-OMat, screening and relaxations of candidate slabs, 4 runs: from 80 s (at most 128 atoms, 1 face) to 17 min (at most 128 atoms, 13 faces) on 16 vCPUs, summing to 28 min.", "r²SCAN relaxation in a fixed cell, 6 runs (10 k-points, cell with vacuum): from 26 s (28 atoms, 7 steps) to 2.5 min (84 atoms, 11 steps) on 16 vCPUs (Intel Xeon), summing to 7.3 min.", "r²SCAN single point, 8 runs: from 20 s (28 atoms, 36 k-points) to 92 s (28 atoms, 12 k-points, cell with vacuum) on 4 vCPUs (Intel Xeon), summing to 8.0 min.", "r²SCAN single point, 4 runs (12 k-points, cell with vacuum): from 24 s (56 atoms) to 65 s (84 atoms) on 16 vCPUs, summing to 2.8 min.", "r²SCAN single point with band energies, 3 runs (12 k-points, bands at 21 k-points, cell with vacuum): from 49 s (56 atoms) to 4.9 min (84 atoms) on 16 vCPUs, summing to 6.7 min.", "r²SCAN single point with band energies, 2 runs (28 atoms, bands at 1 k-point): 30 s (12 k-points) and 43 s (24 k-points) on 4 vCPUs (Intel Xeon).", "HSE06 single point with band energies (28 atoms, 12 k-points, bands at 1 k-point): 32 s on 16 vCPUs (AMD EPYC).", "HSE06 single point, 3 runs (cell with vacuum): from 63 s (28 atoms, 8 k-points) to 1.9 min (56 atoms, 4 k-points) on 16 vCPUs (Intel Xeon), summing to 4.2 min.", "Together these used 14 vCPU-hours.", "These runs were for 3 cuts of its faces together."]}}